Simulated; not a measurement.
{"material": "5 layers of WSe₂, stacked as AbA CaC AbA CaC AcA", "series": ["5 layers of WSe₂: the stacking changes"], "method": "Plane-wave PAW DFT in VASP, with static nuclei and a dipole correction, for a free-standing stack. It's relaxed in r²SCAN+rVV10 at 380 eV and 12×12 k-points, and again in each of rev-vdW-DF2, optB86b-vdW and LDA, on that method's own lattice. The lattice is the lone layer's. HSE06-D3(BJ) gives single points on the r²SCAN+rVV10 structures, at 350 eV and 6×6 k-points. Levels are generalised Kohn–Sham ones, on the mesh and the lines of symmetry, or for HSE06 on its mesh and at the main method's edges and valleys. Spin–orbit coupling is left out unless it's named, and starts with spin were tried in r²SCAN+rVV10. Each layer's type of structure is assumed, and it may never have been made in that form. The stacking is chosen, and keeps its threefold symmetry. It needn't be the lowest. The FFT grids are set by hand, so that compared runs share them, and VASP warns wherever one is under its accurate size.", "definitions": "A stacking's letters are its planes' sites from the bottom, with capitals for the anions and a space between layers. Two layers are parallel if the sites run the same way from the first plane of each to its second. The binding energy is against the layers alone on the same lattice, per area of one interface, and a spacing is between the facing planes of atoms. The potential's step is the electrostatic potential in the vacuum above less that below, and so is positive where the dipole points up. An electron's vacuum level is that much higher below than above. The polarisation is the dipole per area, which is ε₀ times the step. The moved electrons are those that cross the middle of a gap as the layers are put together.", "known_errors": ["Against measurements, r²SCAN+rVV10's mean absolute error, as a share of their mean, is 16% for the steps of BN's and four dichalcogenides' parallel stacks of 2 to 6 layers (chiefly Wang et al., arXiv:2108.07659, and Cao et al., arXiv:2407.20303; 14 values, mostly too low; 18% in changes between like cases, with 13 of 16 the right way; mark met); 0.3% for hexagonal layers' lattice constants, against their bulk crystals' (11 values, mostly too high; 2.2% in changes between like cases, with 53 of 53 the right way; mark met); 1.6% for the distances between layers' middles, against their bulk crystals' (13 values, mostly too high; 3.4% in changes between like cases, with 67 of 67 the right way; mark met). The marks are our own, and were set beforehand.", "r²SCAN+rVV10's steps are 10% off measured ones in bilayers and 20% in thicker stacks, for BN and dichalcogenides. It puts MoS₂'s above those of WS₂, MoSe₂ and WSe₂, where the one study of all four puts it lowest.", "The LDA has no long-range dispersion. Its binding energies in an early sample of bilayers differ from r²SCAN+rVV10's by 34% (144 cases, mostly below, and 50% at worst).", "Band edges and gaps weren't checked against measurements. These methods' gaps, HSE06's included, are usually under a free layer's quasiparticle gap."], "layers": [{"layer": "WSe₂", "structure": "trigonal prismatic (H)", "r²SCAN+rVV10": {"own_lattice_constant_A": 3.303, "strain_percent": 0.0, "size_of_its_own_step_V": 0.0}}], "each_layer_against_the_one_below": ["parallel", "parallel", "parallel", "antiparallel"], "lattice_constant_A": {"r²SCAN+rVV10": 3.303, "rev-vdW-DF2": 3.299, "optB86b-vdW": 3.297, "LDA": 3.252}, "binding_energy_meV_per_A2": {"r²SCAN+rVV10": 22.04, "LDA": 12.68}, "spacings_from_the_bottom_A": {"r²SCAN+rVV10": [3.279, 3.272, 3.272, 3.266], "rev-vdW-DF2": [3.187, 3.186, 3.186, 3.178], "optB86b-vdW": [3.199, 3.198, 3.198, 3.188], "LDA": [3.083, 3.089, 3.089, 3.065]}, "potential's_step_mV": {"r²SCAN+rVV10": 48.0, "rev-vdW-DF2": 53.2, "optB86b-vdW": 50.7, "LDA": 66.4, "HSE06-D3(BJ)": 45.0}, "methods_agree_on_its_sign": "yes", "polarisation_pC_per_m": {"r²SCAN+rVV10": 0.425, "rev-vdW-DF2": 0.471, "optB86b-vdW": 0.449, "LDA": 0.588, "HSE06-D3(BJ)": 0.398}, "rise_of_the_mean_potential_at_the_atoms_from_each_layer_to_the_next_mV": {"r²SCAN+rVV10": [53.5, -46.1, 46.4, -6.8], "rev-vdW-DF2": [60.6, -49.9, 50.4, -9.2], "rev-vdW-DF2 with spin–orbit coupling": [59.6, -49.0, 49.4, -8.9], "optB86b-vdW": [57.2, -47.6, 48.1, -8.2], "LDA": [75.9, -60.9, 61.8, -12.1], "HSE06": [51.0, -43.5, 43.9, -7.2]}, "electrons_moved_up_across_each_gap_1e12_per_cm2": {"r²SCAN+rVV10": [-1.51, 1.48, -1.46, 0.11]}, "gap_eV": {"r²SCAN+rVV10": 1.241, "rev-vdW-DF2": 1.051, "rev-vdW-DF2 with spin–orbit coupling": 0.912, "optB86b-vdW": 1.076, "LDA": 0.967, "HSE06": 1.635}, "valence_and_conduction_edges_against_the_vacuum_above_eV": {"r²SCAN+rVV10": [-5.043, -3.802], "rev-vdW-DF2": [-5.063, -4.012], "rev-vdW-DF2 with spin–orbit coupling": [-5.009, -4.097], "optB86b-vdW": [-5.027, -3.951], "LDA": [-5.036, -4.069], "HSE06": [-5.22, -3.585]}, "their_places": {"r²SCAN+rVV10": ["Γ, with 6%, 26%, 41%, 23% and 4% on the layers from the bottom", "0.53 of the way from Γ to K, with 6%, 20%, 24%, 34% and 17% on the layers from the bottom"], "rev-vdW-DF2 with spin–orbit coupling": ["Γ, with 6%, 27%, 42%, 22% and 4% on the layers from the bottom", "0.56 of the way from Γ to K, with 9%, 29%, 28%, 28% and 6% on the layers from the bottom"], "HSE06": ["Γ, with 6%, 26%, 41%, 23% and 4% on the layers from the bottom", "0.53 of the way from Γ to K, with 6%, 20%, 25%, 33% and 16% on the layers from the bottom"]}, "r²SCAN+rVV10_structure": {"cell_A": [[2.8606, -1.6516, 0.0], [2.8606, 1.6516, 0.0], [0.0, 0.0, 44.0]], "fractional_positions": {"Se": "0.0000 0.0000 0.1617; 0.0000 0.0000 0.2375; 0.6667 0.6667 0.3120; 0.6667 0.6667 0.3878; 0.0000 0.0000 0.4622; 0.0000 0.0000 0.5380; 0.6667 0.6667 0.6123; 0.6667 0.6667 0.6881; 0.0000 0.0000 0.7624; 0.0000 0.0000 0.8382", "W": "0.3333 0.3333 0.1996; 0.0000 0.0000 0.3499; 0.3333 0.3333 0.5001; 0.0000 0.0000 0.6502; 0.6667 0.6667 0.8003"}}, "run_times": ["r²SCAN+rVV10 relaxation in VASP, 3 runs (3 atoms): 64 to 112 s each on 8 vCPUs (AMD EPYC).", "r²SCAN+rVV10 relaxation in VASP (15 atoms): 827 s on 16 vCPUs (AMD EPYC).", "r²SCAN+rVV10 single point and bands in VASP (15 atoms): 665 s on 32 vCPUs (Intel Xeon).", "rev-vdW-DF2 relaxation in VASP, 2 runs (3 atoms): 71 to 74 s each on 8 vCPUs (AMD EPYC).", "rev-vdW-DF2 relaxation in VASP (15 atoms): 658 s on 16 vCPUs (AMD EPYC).", "rev-vdW-DF2 single point and bands in VASP (15 atoms): 303 s on 16 vCPUs (AMD EPYC).", "rev-vdW-DF2 single point and bands with spin–orbit coupling in VASP (15 atoms): 1,179 s on 32 vCPUs (AMD EPYC).", "optB86b-vdW relaxation in VASP, 2 runs (3 atoms): 71 to 81 s each on 8 vCPUs (AMD EPYC, Intel Xeon).", "optB86b-vdW relaxation in VASP (15 atoms): 440 s on 16 vCPUs (Intel Xeon).", "optB86b-vdW single point and bands in VASP (15 atoms): 355 s on 16 vCPUs (AMD EPYC).", "LDA relaxation in VASP, 2 runs (3 atoms): 26 to 29 s each on 8 vCPUs (AMD EPYC).", "LDA relaxation in VASP (15 atoms): 387 s on 16 vCPUs (AMD EPYC).", "LDA single point and bands in VASP (15 atoms): 264 s on 16 vCPUs (AMD EPYC).", "r²SCAN+rVV10 single points with spin in VASP (15 atoms): 1,320 s on 16 vCPUs (AMD EPYC).", "r²SCAN+rVV10 single points of the layers, together and alone, in VASP (15 atoms): 375 s on 16 vCPUs (Intel Xeon).", "HSE06-D3(BJ) single point in VASP (15 atoms): 960 s on 32 vCPUs (AMD EPYC)."]}